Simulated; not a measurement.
{"property": "how strain changes a hop's barrier", "host": "zinc-blende ZnTe", "formula": "ZnTe", "defect": "Mg on a site of Zn paired with a vacancy of Zn", "symbol": "Mg_Zn–v_Zn", "method": "Plane-wave PAW DFT, in a supercell of 256 sites with one k-point away from Γ, Gaussian smearing of 0.01 eV and no symmetry, at 0 K and without vibrations, dispersion or spin–orbit coupling. The starts are the lowest form and the highest saddle of the lowest path for long-range travel that a search with elastic bands had found in r²SCAN, without strain and with an older build. That path keeps the vacancy within 6.0 Å of the guest. r²SCAN relaxed the atoms to 0.005 eV/Å without strain, and to 0.01 at each strain of the series. The saddle, to twice those forces, came from a minimum-mode search that tested its curvature and order once but not its ends, and was mostly followed by relaxations across that mode and our own Newton steps along it. HSE06 and PBEsol each moved the atoms again, without strain. Each method has its own lattice and elastic constants, and its cutoff's middle is 450 eV in r²SCAN, 390 eV in HSE06 and 390 eV in PBEsol. Each relaxed cell was searched for lower electronic states. A strained one starts from the unstrained structure and magnetic order, so another form may come lower under strain. Dipoles come from the stress less the perfect supercell's, averaged over the defect's own symmetry. Charged formation energies have Kumagai and Oba's correction, with r²SCAN's static permittivity and its slope in the strain. Their dipoles take the band edge's own slope, in place of the program's estimated offset. A barrier is a plain difference of energies.", "known_error": "This kind missed its check against measurements. The main methods missed five measured migration volumes, all small, by 93% of their mean size on average. Only one was in a host with a gap, germanium, where r²SCAN has the right sign but over twice the size. No saddle's anisotropy was checked. A migration volume can depend on the supercell's size, mostly in oxides and Ge. In r²SCAN a larger supercell changed 13 of 77 migration volumes by over 10% and 0.5 Å³, with a median of 19% among those. Ten of them were among the 32 in oxides, and two among the five in Ge.", "definitions": "Strain and stress are positive in tension. The conventional cell's a lies along x and its b in the plane of x and y, and tensors are listed as xx, yy, zz, yz, xz and xy. The elastic dipole is minus the formation energy's slope in the strain, with the atoms' chemical potentials fixed. The relaxation volume is that energy's slope in the pressure, where 1 Å³ is 6.24 meV/GPa. It's the crystal's change of volume at a fixed number of sites. An atom's listed neighbours are only its nearest, and may leave out bonds that are over about a tenth longer. So these volumes and the series leave out the new site that a vacancy's atom may take elsewhere, which its formation volume and enthalpy would include. A charged defect's values depend on where its electrons go, and have the Fermi level tied to the valence band's top unless they name the conduction band. Where a strain splits either edge, dipoles and slopes take its mean. The barrier is the saddle's energy over the lowest form's, which needn't lie beside it, and leaves out the defect's formation. The migration dipole is the saddle's less the mean over the lowest form's orientations, and a positive migration volume means that pressure raises the barrier. Under biaxial strain the crystal is a film on the named plane with a free face, and under uniaxial stress a bar along the named direction with free sides, both by linear elasticity. Slopes are for the printed orientation under each equivalent plane or direction. The series takes at each sign the one that lowers the energy most, as if the defect could turn, and does so for the form and the saddle separately, so it gives the easiest copy of this hop, which needn't be enough for long-range travel. The barrier's slopes hold only while a strain splits the lowest form's orientations by less than kT.", "notes": ["Another saddle on the path lay within 0.15 eV of this one, and could become the highest under strain.", "This charge needn't be the stable one at a given Fermi level.", "At a volume change of +1.5% in r²SCAN, the saddle may have changed its form, as an atom moved 0.45 Å."], "host_crystal": {"space_group": "F-43m", "a_b_c_Å": {"r²SCAN": [6.114, 6.114, 6.114], "HSE06": [6.146, 6.146, 6.146], "PBEsol": [6.066, 6.066, 6.066]}, "volume_per_atom_Å3": {"r²SCAN": 28.57, "HSE06": 29.02, "PBEsol": 27.9}, "bulk_modulus_GPa": {"r²SCAN": 50, "HSE06": 48, "PBEsol": 50}, "elastic_constants_in_r²SCAN_GPa": {"C11": 72, "C12": 39, "C44": 34}, "band_gap_eV": {"r²SCAN": 1.8, "HSE06": 2.16, "PBEsol": 1.24}, "gap_under_pressure_meV_per_GPa": {"r²SCAN": 101.0, "HSE06": 109.3, "PBEsol": 94.1}}, "lowest_form": {"charge": -2, "net_spin_μB": 0, "structure_in_r²SCAN": {"point_group_within_0.04_Å": "m", "in_words": "One Mg has 4 Te at 2.71 to 2.79 Å, and lies on a site of Zn, which in the perfect crystal has 4 neighbours at a mean 2.65 Å. A site of Zn, which in the perfect crystal has 4 neighbours at a mean 2.65 Å, is empty, with 4 Te at 2.43 to 2.49 Å from its middle.", "nearest_atoms_Å": ["Mg -1.49 -1.49 -0.04", "Te 0.14 0.14 -1.47", "Te 2.92 0.05 1.48", "Te 2.93 2.93 -1.39", "Te 0.05 2.92 1.48", "Te -3.15 -3.15 -1.54", "Te 0.03 -3.12 1.63", "Te -3.12 0.03 1.63"]}, "Bader_charges_and_volumes_in_r²SCAN": "Mg +1.59 e and 7.5 Å³; the perfect host's Te -0.61 e and 40.1 Å³; the perfect host's Zn +0.61 e and 17.0 Å³", "elastic_dipole_eV": {"r²SCAN": [-2.5, -2.5, -2.2, -0.1, -0.1, -0.1], "HSE06": [-2.6, -2.6, -2.3, -0.1, -0.1, -0.1], "PBEsol": [-4.0, -4.0, -3.8, -0.1, -0.1, 0.0]}, "relaxation_volume_Å3": {"r²SCAN": -7.7, "HSE06": -8.4, "PBEsol": -12.5}, "relaxation_volume_with_the_Fermi_level_at_the_conduction_band_Å3": {"r²SCAN": -40.1, "HSE06": -43.5, "PBEsol": -42.6}}, "saddle": {"charge": -2, "net_spin_μB": 0, "structure_in_r²SCAN": {"point_group_within_0.04_Å": "1", "in_words": "One Mg has 4 Te at 2.73 to 2.81 Å, and lies on a site of Zn, which in the perfect crystal has 4 neighbours at a mean 2.65 Å. One Zn lies between the sites, with 1 Te at 2.52 Å and 3 Te at 2.89 to 3.01 Å. A site of Zn, which in the perfect crystal has 4 neighbours at a mean 2.65 Å, is empty, with 3 Te at 2.44 to 2.55 Å and 1 Te at 2.94 Å from its middle. A site of Zn, which in the perfect crystal has 4 neighbours at a mean 2.65 Å, is empty, with 4 Te at 2.47 to 2.68 Å from its middle. The host's other largest moves are Te by 0.31 Å.", "nearest_atoms_Å": ["Mg -2.18 -1.24 -1.20", "Zn 0.25 0.49 0.41", "Te 2.41 -2.54 3.33", "Te -0.44 -2.54 0.47", "Te -0.46 0.44 -2.52", "Te 2.40 3.33 -2.55", "Te 2.76 0.49 0.28", "Te -0.54 0.39 3.27", "Te -0.56 3.27 0.43", "Te -3.77 -2.80 -2.78", "Te -3.69 0.44 0.47"]}, "Bader_charges_and_volumes_in_r²SCAN": "Mg +1.59 e and 7.3 Å³; Zn +0.68 e and 16.5 Å³", "elastic_dipole_eV": {"r²SCAN": [-0.4, -5.0, -5.2, 1.7, 0.1, 0.0], "HSE06": [-0.6, -4.9, -5.2, 1.5, 0.0, 0.0], "PBEsol": [-2.4, -6.5, -6.6, 1.6, 0.2, -0.1]}, "relaxation_volume_Å3": {"r²SCAN": -11.4, "HSE06": -12.0, "PBEsol": -16.5}, "relaxation_volume_with_the_Fermi_level_at_the_conduction_band_Å3": {"r²SCAN": -43.8, "HSE06": -47.0, "PBEsol": -46.6}}, "hop": {"largest_moves_between_its_ends": "Zn by (0.0, 2.9, -2.9) Å", "barrier_eV": {"r²SCAN": 1.38, "HSE06": 1.37, "PBEsol": 1.28}, "migration_dipole_eV": {"r²SCAN": [2.0, -2.6, -2.8, 1.7, 0.1, 0.0], "HSE06": [1.9, -2.4, -2.7, 1.5, 0.0, 0.0], "PBEsol": [1.5, -2.6, -2.6, 1.6, 0.2, -0.1]}, "migration_volume_Å3": {"r²SCAN": -3.7, "HSE06": -3.5, "PBEsol": -4.0}, "slopes_of_the_barrier": {"meV_per_%_of_biaxial_strain": {"(0 0 1)": {"r²SCAN": -24, "HSE06": -25, "PBEsol": -18}, "(0 1 0)": {"r²SCAN": -20, "HSE06": -18, "PBEsol": -18}, "(1 0 0)": {"r²SCAN": 75, "HSE06": 71, "PBEsol": 69}}, "meV_per_%_of_strain_under_uniaxial_stress": {"[1 1 0], [1 -1 0]": {"r²SCAN": -12, "HSE06": -12, "PBEsol": -9}, "[1 0 -1]": {"r²SCAN": -9, "HSE06": -9, "PBEsol": -7}, "[0 1 1]": {"r²SCAN": 20, "HSE06": 20, "PBEsol": 17}, "[0 1 -1]": {"r²SCAN": 54, "HSE06": 50, "PBEsol": 50}, "[1 0 1]": {"r²SCAN": -11, "HSE06": -9, "PBEsol": -11}}}, "classical_rates_with_an_assumed_prefactor_of_1e13_per_s": {"at_400_°C": {"log10_of_hops_per_s": {"r²SCAN": 2.7, "HSE06": 2.8, "PBEsol": 3.4}, "factor_at_1_GPa_of_pressure": {"r²SCAN": 1.5, "HSE06": 1.5, "PBEsol": 1.5}, "range_of_the_methods_in_decades": 0.8}}}, "agreement_of_the_methods": "Each of the defect's volumes and slopes has 3 methods. Of the 13 that aren't close to zero, they agree on every sign, and their range is a median 14% of the largest size.", "series_in_r²SCAN": {"hydrostatic_pressure": {"volume_change_%": [-1.5, 0.0, 1.5], "pressure_GPa": [0.77, 0.0, -0.72], "lowest_form": {"mean_distance_from_Mg_to_its_4_nearest_Te_Å": [2.752, 2.766, 2.78], "mean_distance_from_an_empty_site_of_Zn_to_its_neighbours_Å": [2.435, 2.474, 2.511]}, "saddle": {"mean_distance_from_Mg_to_its_4_nearest_Te_Å": [2.743, 2.755, 2.774], "mean_distance_from_an_empty_site_of_Zn_to_its_neighbours_less_any_that_has_left_its_site_Å": [2.541, 2.572, 2.616]}, "barrier_eV": [1.359, 1.379, 1.389]}, "biaxial_strain_on_(0 0 1)_unless_another_is_named": {"strain_%": [-2.0, -1.0, 0.0, 1.0, 2.0], "stress_GPa": [-1.47, -0.71, 0.0, 0.66, 1.27], "volume_change_per_unit_strain": 0.91, "lowest_form": {"plane": ["(0 0 1)", "(0 0 1)", null, "(0 1 0)", "(0 1 0)"], "mean_distance_from_Mg_to_its_4_nearest_Te_Å": [2.751, 2.759, 2.766, 2.775, 2.784], "mean_distance_from_an_empty_site_of_Zn_to_its_neighbours_Å": [2.437, 2.455, 2.474, 2.501, 2.525]}, "saddle": {"plane": ["(1 0 0)", "(1 0 0)", null, "(0 0 1)", "(0 0 1)"], "mean_distance_from_Mg_to_its_4_nearest_Te_Å": [2.741, 2.748, 2.755, 2.763, 2.77], "mean_distance_from_an_empty_site_of_Zn_to_its_neighbours_less_any_that_has_left_its_site_Å": [2.537, 2.553, 2.572, 2.595, 2.615]}, "barrier_eV": [1.223, 1.304, 1.379, 1.347, 1.301]}, "uniaxial_stress_along_[1 1 0]_unless_another_is_named": {"strain_%": [-1.0, 0.0, 1.0], "stress_GPa": [-0.69, 0.0, 0.66], "volume_change_per_unit_strain": 0.45, "lowest_form": {"direction": ["[1 1 0]", null, "[1 0 -1]"], "mean_distance_from_Mg_to_its_4_nearest_Te_Å": [2.762, 2.766, 2.771], "mean_distance_from_an_empty_site_of_Zn_to_its_neighbours_Å": [2.467, 2.474, 2.487]}, "saddle": {"direction": ["[0 1 -1]", null, "[1 1 0]"], "mean_distance_from_Mg_to_its_4_nearest_Te_Å": [2.752, 2.755, 2.759], "mean_distance_from_an_empty_site_of_Zn_to_its_neighbours_less_any_that_has_left_its_site_Å": [2.559, 2.572, 2.585]}, "barrier_eV": [1.324, 1.379, 1.366]}}, "run_times": ["r²SCAN relaxation and search for lower states of the perfect supercell, in the DFT code (256 atoms): 494 s on 32 vCPUs (AMD EPYC).", "r²SCAN relaxation and search for lower states, in the DFT code (255 atoms): 589 s on 32 vCPUs (Intel Xeon 6975P-C).", "r²SCAN relaxations and searches for lower states under strain of the perfect supercell, in the DFT code, 7 runs (256 atoms): 1,006 to 2,238 s each on 32 vCPUs (AMD EPYC 9755, Intel Xeon 6975P-C).", "r²SCAN relaxations and searches for lower states under strain, in the DFT code (255 atoms): 4,873 s on 32 vCPUs (Intel Xeon 6975P-C).", "r²SCAN saddle search and search for lower states, in the DFT code (255 atoms): 3,538 s on 32 vCPUs (AMD EPYC 9755).", "r²SCAN saddle searches and searches for lower states under strain, in the DFT code (255 atoms): 11,293 s on 32 vCPUs (Intel Xeon 6975P-C).", "HSE06 relaxation and search for lower states of the perfect supercell, in the DFT code (256 atoms): 110 s on one H100.", "HSE06 relaxation and search for lower states, in the DFT code (255 atoms): 120 s on one H100.", "HSE06 saddle search and search for lower states, in the DFT code (255 atoms): 143 s on one H100.", "PBEsol relaxation and search for lower states of the perfect supercell, in the DFT code (256 atoms): 418 s on 32 vCPUs (AMD EPYC 9755).", "PBEsol relaxation and search for lower states, in the DFT code (255 atoms): 454 s on 32 vCPUs (Intel Xeon 6975P-C).", "PBEsol saddle search and search for lower states, in the DFT code (255 atoms): 545 s on 32 vCPUs (Intel Xeon 6975P-C)."]}